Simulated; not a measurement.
{"formula": "LaCuTeSe", "space_group": "P2_1/c", "property": "surface energy and band edges", "of": {"face": "(1 1 2)", "termination": "Te (out of La2CuTeSe), with La2CuSe (out of La2CuTeSe) at 1.69 Å and Se at 1.91 Å beneath it as cut"}, "method": {"name": "r²SCAN+rVV10 on a slab, with HSE06 for the band edges that are marked so", "program": "dft", "known_error": "In our tests on ten faces, ionisation energies were on average 0.4 eV off in HSE06 and 0.8 in r²SCAN, and up to 1.1 and 1.7 too low (MgO), and seven faces' affinities 0.3 and 0.4 eV off on average, and up to 0.9 and 1.2; the surface energy is untested."}, "notes": ["The cut isn't flat, but goes round some atoms.", "The cut breaks 8.9 La–Te (3.25 to 3.74 Å), 5.9 La–Se (2.98 to 3.02 Å) and 3.0 Cu–Te (2.64 to 2.65 Å) bonds per nm², besides 0.7 Cu–Cu (2.63 Å) contacts, for the two new faces together.", "The slab is bare and stoichiometric. A learned potential (PET-OMat) chose its cut and starting positions, from which r²SCAN+rVV10 relaxed it, with its middle held. A reconstruction may have been missed.", "The remaining notes are on the crystal's structure and ground state.", "r²SCAN+rVV10 puts Cu's and Ag's filled d levels too high, so such a compound's gap is typically 0.6 to 1.1 eV too narrow, and can close.", "With spin–orbit coupling a gap in r²SCAN+rVV10 is usually too narrow, so it needn't be nearer the real one than the gap without."], "caution": "Some of these results are doubtful; see the notes after them.", "values": {"surface_energy_J_per_m2": 0.81, "ionisation_energy_eV": 4.84, "electron_affinity_eV": 4.16, "ionisation_energy_hse06_eV": 5.15, "electron_affinity_hse06_eV": 4.13, "gap_at_face_eV": 0.67, "tensile_surface_stress_averaged_over_directions_N_per_m": 0.4, "outer_atoms_move_out_from_slab_middle_A": {"Te": -0.08}}, "structure": {"cell": {"a": 6.645, "b": 7.897, "c": 7.573, "beta": 94.96}, "sites": [["La", "4e", 0.1582, 0.0353, 0.2842], ["Cu", "4e", 0.4453, 0.655, 0.4549], ["Te", "4e", 0.3801, 0.1059, 0.7234], ["Se", "4e", 0.0967, 0.7254, 0.5002]], "relaxed_in": "r²SCAN+rVV10", "starting_structure": "a calculated one from the Open Quantum Materials Database", "slab": {"atoms": 96, "thickness_A": 17.6, "surface_cell": {"a": 10.32, "b": 13.14, "gamma": 84.1}}}, "ground_state": {"method": "r²SCAN+rVV10", "program": "dft", "energy_above_hull_meV_per_atom": 0, "magnetic_order": "none"}, "notes_on_the_results": {"notes": ["Those differ slightly, which adds to the error of any difference between the runs, and can by itself fail a check.", "The values leave out spin–orbit coupling, which takes the crystal's gap from 0.67 to 0.51 eV, and can move both band edges.", "Another cut of this face gives 0.76 J/m²."]}, "run_times": {"this_property": ["The learned potential PET-OMat, first guess at the structure, which DFT may not use (16 atoms): 8 s on 4 vCPUs (AMD EPYC).", "The learned potential PET-OMat, screening and relaxations of candidate slabs, 3 runs (at most 128 atoms): from 68 s (1 face) to 6.0 min (13 faces) on 16 vCPUs, summing to 8.9 min.", "r²SCAN+rVV10 relaxation in a fixed cell, 8 runs (cell with vacuum): from 59 s (32 atoms, 12 k-points, 5 steps) to 4.3 min (96 atoms, 6 k-points, 8 steps) on 16 vCPUs (Intel Xeon), summing to 20 min.", "r²SCAN+rVV10 single point, 14 runs: from 13 s (16 atoms, 105 k-points) to 3.4 min (96 atoms, 9 k-points, cell with vacuum) on 16 vCPUs, summing to 17 min.", "r²SCAN+rVV10 single point (16 atoms, 72 k-points): 43 s on 4 vCPUs (Intel Xeon 6975P-C).", "r²SCAN+rVV10 single point with band energies, 4 runs (cell with vacuum): from 1.9 min (48 atoms, 15 k-points, bands at 17 k-points) to 6.7 min (96 atoms, 9 k-points, bands at 14 k-points) on 16 vCPUs (Intel Xeon), summing to 20 min.", "r²SCAN+rVV10 single point with band energies, 2 runs (16 atoms, bands at 1 k-point): 29 s (40 k-points) and 32 s (54 k-points) on 4 vCPUs (Intel Xeon).", "HSE06 single point (16 atoms, 40 k-points): 30 s on 32 vCPUs (Intel Xeon).", "HSE06 single point, 4 runs (cell with vacuum): from 2.0 min (32 atoms, 6 k-points) to 9.8 min (64 atoms, 4 k-points) on 16 vCPUs (Intel Xeon), summing to 24 min.", "HSE06 single point (16 atoms, 40 k-points): 4.5 min on 32 vCPUs (AMD EPYC).", "Together these used 27 vCPU-hours.", "These runs were for 4 cuts of its faces together."]}}